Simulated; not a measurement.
{"formula": "MnPt9Sb2", "space_group": "P4/mmm", "property": "relaxed structure and formation energy", "method": {"name": "r²SCAN", "program": "our DFT code", "known_error": "On magnetic metals in our tests, it missed measured formation enthalpies by 0.08 eV per atom and volumes by 2% on average. Its competing phases and elements may have used any of our builds. Put on one zero, their energies agreed within 0.13 meV per atom in nine of ten, but about one magnetic run in fifty ended in another state."}, "notes": ["A learned potential took the relaxation's first steps, and DFT finished it. No distortion of lower symmetry was looked for, except any that an order of spins or orbitals brings, so the crystal may be unstable against one.", "The values with spin–orbit coupling rest on a further run, with no atom moved and the spins started along c. All the others leave it out. In our tests on six compounds, our DFT code and VASP differed by 0.01 eV per atom on average in the coupling's effect on the formation energy.", "The hull is built from a list of measured and predicted phases of these elements, in the same method. Most of those were relaxed by a learned potential and then loosely by DFT, which in a few left the potential's cell as it was.", "In our tests the cohesive energies of 22 transition metals missed by 0.4 eV per atom on average, and a compound carries its elements' errors in proportion.", "The states at the Fermi level are averaged over about 0.1 eV.", "A label such as Pt1 counts that element's sites, in the structure's order.", "The formation energy is relative to antiferromagnetic δ-Mn (lower in r²SCAN than its usual form), fcc Pt and rhombohedral Sb.", "Our list of phases has no other structure of this formula, so none was compared.", "r²SCAN can give a metal moments that are too large, or that the real one lacks, and can choose the wrong order."], "caution": "Some of these results are doubtful; see the notes after them.", "structure": {"cell": {"a": 3.998, "c": 12.083}, "sites": [["Mn", "1a", 0, 0, 0], ["Pt", "1c", 0.5, 0.5, 0], ["Pt", "2e", 0, 0.5, 0.5], ["Pt", "2h", 0.5, 0.5, 0.3354], ["Pt", "4i", 0, 0.5, 0.1599], ["Sb", "2g", 0, 0, 0.3204]], "relaxed_in": "r²SCAN", "before_relaxation": {"source": "a calculated one from the Alexandria database", "space_group": "P4/mmm", "cell": {"a": 4.027, "c": 12.167}, "sites": [["Mn", "1a", 0, 0, 0], ["Pt", "1c", 0.5, 0.5, 0], ["Pt", "2e", 0, 0.5, 0.5], ["Pt", "2h", 0.5, 0.5, 0.3346], ["Pt", "4i", 0, 0.5, 0.159], ["Sb", "2g", 0, 0, 0.3205]]}}, "values": {"formation_energy_eV_per_atom": -0.291, "energy_above_hull_meV_per_atom": 62, "cohesive_energy_eV_per_atom": 5.25, "band_gap_eV": 0.0, "states_at_fermi_level_per_eV_per_atom": 0.36, "unenhanced_sommerfeld_coefficient_mJ_per_K2_per_mol_of_atoms": 0.84, "density_g_per_cm3": 17.66, "volume_Å3_per_atom": 16.1, "magnetic_order": "ferromagnetic", "kind_of_order_is_decided_in_this_method": false, "net_moment_μB_per_formula_unit": 5.27, "formation_energy_with_spin_orbit_eV_per_atom": -0.255, "band_gap_with_spin_orbit_eV": 0.0, "states_at_fermi_level_with_spin_orbit_per_eV_per_atom": 0.39, "dimensions_of_bonding": 3, "is_polar": false, "nearest_neighbours_Å": {"Mn–Pt": 2.78, "Pt–Pt": 2.78, "Pt–Sb": 2.78}, "neighbours": {"Mn": "12 Pt (8 at 2.78 and 4 at 2.83 Å) [cuboctahedron]", "Pt1": "8 Pt at 2.78 Å and 4 Mn at 2.83 Å [cuboctahedron]", "Pt2": "8 Pt (4 at 2.82 and 4 at 2.83 Å) and 4 Sb at 2.95 Å [cuboctahedron]", "Pt3": "8 Pt (4 at 2.82 and 4 at 2.91 Å) and 4 Sb at 2.83 Å [cuboctahedron]", "Pt4": "2 Mn at 2.78 Å, 8 Pt (2 at 2.78, 4 at 2.83 and 2 at 2.91 Å) and 2 Sb at 2.78 Å [cuboctahedron]", "Sb": "12 Pt (4 at 2.78, 4 at 2.83 and 4 at 2.95 Å) [cuboctahedron]"}, "shortest_distances_of_other_pairs_Å": {"Mn–Sb": 3.87, "Mn–Mn": 4.0, "Sb–Sb": 4.0}, "lowest_mixture_of_other_formulas": [{"formula": "MnPt5Sb", "space_group": "P4/mmm", "share_of_atoms": 0.424, "formation_energy_eV_per_atom": -0.452, "structure_is_from": "OQMD"}, {"formula": "Pt5Sb2", "space_group": "Cmcm", "share_of_atoms": 0.371, "formation_energy_eV_per_atom": -0.302, "structure_is_by_analogy": true}, {"formula": "MnPt8", "space_group": "I4/mmm", "share_of_atoms": 0.204, "formation_energy_eV_per_atom": -0.241, "structure_is_by_analogy": true}], "energy_above_that_mixture_meV_per_atom": 62}, "notes_on_the_results": {"notes": ["The magnetic order is undecided, since the lowest states are too close to rank with confidence."]}, "run_times": {"relaxation_and_ground_state": ["The learned potential PET-OMat, first guess at the structure, which DFT may not use (12 atoms): 9 s on 4 vCPUs (AMD EPYC).", "Our DFT code, r²SCAN single point, 5 runs (12 atoms, spin-polarised): from 7 s (50 k-points) to 20 s (256 k-points, light settings) on 4 vCPUs (AMD EPYC), summing to 68 s.", "Our DFT code, r²SCAN single point, 10 runs (spin-polarised): from 14 s (24 atoms, 100 k-points, light settings) to 57 s (48 atoms, 64 k-points, light settings) on 16 vCPUs (AMD EPYC), summing to 4.9 min.", "Our DFT code, r²SCAN relaxation (12 atoms, 243 k-points, spin-polarised, 6 steps): 16 s on 16 vCPUs (AMD EPYC).", "Our DFT code, r²SCAN single point with band energies (12 atoms, 512 k-points, bands at 126 k-points, spin-polarised): 33 s on 16 vCPUs (AMD EPYC).", "Our DFT code, r²SCAN single point with density of states (12 atoms, 150 k-points, 1,200-point k-mesh for the density of states, spin-polarised): 21 s on 16 vCPUs (AMD EPYC).", "Our DFT code, r²SCAN+SOC single point with density of states (12 atoms, 150 k-points, 1,200-point k-mesh for the density of states): 48 s on 16 vCPUs (AMD EPYC).", "Together these used 1.9 vCPU-hours."]}}